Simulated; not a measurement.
{"material": "amorphous Hf₀.₆Nb₀.₄O₂.₂ on SiGe₃", "family": "amorphous insulators on silicon, germanium and other cubic channels", "design": {"channel": "SiGe3", "host": "Hf", "guest": "Nb", "share": 0.4, "nitrogen": 0}, "what": "one cell of amorphous Hf₀.₆Nb₀.₄O₂.₂", "formula": "Hf18Nb12O66", "method": "Quenched from the melt with the learned potential PET-MAD, which also gave the vibrations, and relaxed with its cell in r²SCAN (our DFT code). The gap with vibrations is from one snapshot, so its difference from the gap at rest is noisy. A gap is at Γ. It passes over one filled level for every 20 anions, and up to as many empty ones that are spread over fewer than ten atoms. The optical permittivity is from r²SCAN in VASP.", "check_against_measurements": {"summary": "This method failed its check, against internal photoemission from one group on 12 channels and photoemission from seven groups on silicon. Between channels, a change in the insulator's conduction edge over the channel's valence edge was 0.68 eV off (root mean square), where 0.5 was allowed and predicting no change gives 0.70. A change of insulator was 0.69 eV off for electrons, against 0.64, and 0.87 for holes, against 0.92. Without silica, both were about twice as far off as predicting no change. Against internal photoemission, the conduction edges of insulators other than silica lay 0.5 eV too low on silicon, on average, and 0.5 eV too high on germanium. Barriers for holes were 0.7 eV too high on average, and Al₂O₃'s and HfO₂'s on silicon 0.9 to 2.3 eV too high. Nine of the alloy channels weren't compared, SiGe among them. The channel's gap, which the barrier for electrons subtracts, is unchecked, as are the density, the permittivity and the bonds.", "properties": {}}, "caveats": ["By our own rule, a cell is partly crystallised if its cations' strongest Bragg peak is over half a perfect crystal's. Glassy ones have 0.15 to 0.4 of it, and some lie between.", "The hybrid's gaps of these glasses can miss those of real films by about 2 eV either way. Silica's is 9.9 eV against a measured 8.9 (Afanas'ev and Stesmans, 2000)."], "quench_ps": 14.1, "partly_crystallised": false, "density_g_cm3": 6.534, "optical_permittivity_zz": 4.083, "gap_ev": {"r2scan": 4.082, "hse06": 5.046, "dielectric_dependent_pbe0": 5.771, "dielectric_dependent_pbe0_with_vibrations": 5.586}, "cations": {"Hf": {"anions_around": 6.278, "median_bond_angstrom": 2.106}, "Nb": {"anions_around": 5.583, "median_bond_angstrom": 1.962}}, "largest_force_left_ev_angstrom": 0.026, "structure_from_learned_potential": {"lattice_angstrom": [[11.147, 0.0, 0.0], [0.0, 11.147, 0.0], [0.0, 0.0, 11.147]], "sites_fractional": [["Hf", 0.3471, 0.9261, 0.87], ["O", 0.9947, 0.1788, 0.294], ["Hf", 0.0344, 0.307, 0.156], ["O", 0.9333, 0.4126, 0.5581], ["O", 0.1847, 0.9513, 0.7792], ["O", 0.8115, 0.0208, 0.4033], ["Hf", 0.5006, 0.1397, 0.669], ["Hf", 0.8792, 0.5835, 0.541], ["Hf", 0.0885, 0.3839, 0.8874], ["Hf", 0.4693, 0.2634, 0.4141], ["Nb", 0.2619, 0.4254, 0.5896], ["Nb", 0.4544, 0.9663, 0.33], ["Nb", 0.0165, 0.2777, 0.6189], ["O", 0.5807, 0.2665, 0.5561], ["O", 0.1465, 0.3946, 0.2803], ["O", 0.7321, 0.7035, 0.5082], ["O", 0.5049, 0.6892, 0.0818], ["O", 0.6636, 0.4907, 0.1341], ["Hf", 0.7191, 0.1495, 0.4929], ["O", 0.6774, 0.0794, 0.6633], ["O", 0.8664, 0.3679, 0.1788], ["O", 0.9645, 0.2505, 0.7916], ["O", 0.1499, 0.0512, 0.4435], ["O", 0.7415, 0.7131, 0.2529], ["O", 0.1213, 0.1382, 0.6704], ["O", 0.759, 0.0592, 0.9058], ["Hf", 0.3381, 0.0987, 0.1177], ["O", 0.8867, 0.7345, 0.0478], ["O", 0.4692, 0.0135, 0.9731], ["Nb", 0.3664, 0.3354, 0.8796], ["O", 0.5465, 0.327, 0.2606], ["O", 0.1457, 0.3065, 0.5021], ["O", 0.636, 0.2429, 0.0414], ["O", 0.9737, 0.6623, 0.6711], ["O", 0.0324, 0.6282, 0.2071], ["Hf", 0.0895, 0.088, 0.8816], ["O", 0.9663, 0.717, 0.4372], ["O", 0.7869, 0.067, 0.1576], ["O", 0.7659, 0.5482, 0.6826], ["O", 0.3558, 0.1588, 0.3165], ["Nb", 0.802, 0.1607, 0.7704], ["O", 0.9958, 0.0028, 0.0141], ["O", 0.3633, 0.7527, 0.8809], ["O", 0.2548, 0.4773, 0.902], ["Hf", 0.041, 0.6431, 0.0172], ["O", 0.96, 0.5293, 0.8887], ["O", 0.3585, 0.1653, 0.5579], ["Hf", 0.372, 0.6146, 0.9909], ["O", 0.2392, 0.0309, 0.9805], ["O", 0.7211, 0.2876, 0.7953], ["Nb", 0.7487, 0.4238, 0.2839], ["O", 0.7051, 0.6188, 0.9194], ["O", 0.2169, 0.6596, 0.0788], ["O", 0.4633, 0.6902, 0.5026], ["O", 0.3712, 0.3947, 0.7076], ["O", 0.3563, 0.3965, 0.4505], ["O", 0.9566, 0.9842, 0.7893], ["Hf", 0.6294, 0.0526, 0.0481], ["O", 0.958, 0.879, 0.2491], ["O", 0.847, 0.7911, 0.8035], ["O", 0.3554, 0.9132, 0.4647], ["O", 0.5485, 0.8304, 0.3198], ["Nb", 0.9004, 0.0372, 0.2675], ["O", 0.0319, 0.2434, 0.9928], ["Nb", 0.5448, 0.3649, 0.0949], ["Nb", 0.2133, 0.541, 0.2188], ["O", 0.2448, 0.6523, 0.3407], ["O", 0.1831, 0.183, 0.1721], ["Hf", 0.8657, 0.9068, 0.9485], ["O", 0.168, 0.834, 0.5906], ["O", 0.3319, 0.9455, 0.2176], ["Hf", 0.1823, 0.1953, 0.3573], ["O", 0.0786, 0.7591, 0.8878], ["Hf", 0.289, 0.7367, 0.4906], ["Hf", 0.0411, 0.8248, 0.7315], ["O", 0.5573, 0.081, 0.4282], ["O", 0.4039, 0.9881, 0.7089], ["Hf", 0.2387, 0.0178, 0.5976], ["O", 0.8723, 0.1791, 0.5957], ["O", 0.3586, 0.496, 0.1609], ["O", 0.6955, 0.8757, 0.0336], ["O", 0.4742, 0.2192, 0.8203], ["O", 0.4809, 0.4588, 0.9527], ["O", 0.1199, 0.4, 0.7052], ["Nb", 0.6041, 0.6858, 0.4105], ["O", 0.3953, 0.2677, 0.0484], ["O", 0.6155, 0.5279, 0.3684], ["O", 0.2208, 0.2478, 0.8684], ["Nb", 0.9136, 0.7161, 0.2849], ["Nb", 0.8304, 0.6207, 0.8117], ["Hf", 0.6764, 0.6983, 0.0788], ["O", 0.75, 0.2885, 0.3815], ["O", 0.0912, 0.4602, 0.0639], ["O", 0.2421, 0.5877, 0.5846], ["O", 0.8544, 0.5344, 0.3555], ["O", 0.5237, 0.0649, 0.1915]]}, "structure_after_r2scan": {"lattice_angstrom": [[11.061, -0.098, 0.01], [-0.098, 10.606, -0.024], [0.01, -0.024, 11.665]], "sites_fractional": [["Hf", 0.3553, 0.9397, 0.8593], ["O", 0.9937, 0.1805, 0.2928], ["Hf", 0.0348, 0.3025, 0.1461], ["O", 0.9361, 0.4122, 0.5503], ["O", 0.189, 0.967, 0.7797], ["O", 0.8033, 0.0162, 0.415], ["Hf", 0.4873, 0.1838, 0.675], ["Hf", 0.882, 0.5871, 0.5436], ["Hf", 0.086, 0.3809, 0.8788], ["Hf", 0.4788, 0.2738, 0.4044], ["Nb", 0.2762, 0.4008, 0.585], ["Nb", 0.4498, 0.9662, 0.3303], ["Nb", 0.016, 0.275, 0.6203], ["O", 0.5822, 0.2831, 0.5493], ["O", 0.1469, 0.3978, 0.2668], ["O", 0.7393, 0.711, 0.4974], ["O", 0.5093, 0.6958, 0.0701], ["O", 0.6652, 0.4966, 0.1369], ["Hf", 0.7124, 0.1477, 0.5067], ["O", 0.6576, 0.0966, 0.674], ["O", 0.8655, 0.3627, 0.1784], ["O", 0.956, 0.2667, 0.7843], ["O", 0.161, 0.0464, 0.4333], ["O", 0.748, 0.7105, 0.2493], ["O", 0.0993, 0.1223, 0.6338], ["O", 0.7568, 0.0686, 0.9108], ["Hf", 0.3364, 0.0855, 0.1202], ["O", 0.8832, 0.729, 0.0382], ["O", 0.468, 0.0104, 0.9814], ["Nb", 0.3672, 0.3288, 0.8879], ["O", 0.5557, 0.3242, 0.2533], ["O", 0.1459, 0.3134, 0.4957], ["O", 0.6316, 0.2509, 0.0407], ["O", 0.9758, 0.6648, 0.6718], ["O", 0.035, 0.6318, 0.2003], ["Hf", 0.0922, 0.0734, 0.9136], ["O", 0.9809, 0.7112, 0.4369], ["O", 0.7756, 0.0725, 0.1714], ["O", 0.7622, 0.551, 0.6774], ["O", 0.3557, 0.1684, 0.3136], ["Nb", 0.7899, 0.1737, 0.7766], ["O", 0.9905, 0.9885, 0.0312], ["O", 0.3698, 0.7589, 0.8687], ["O", 0.257, 0.4793, 0.8941], ["Hf", 0.0419, 0.6453, 0.0148], ["O", 0.9624, 0.529, 0.8836], ["O", 0.351, 0.1872, 0.5533], ["Hf", 0.3725, 0.6241, 0.9838], ["O", 0.2415, 0.0041, 0.9893], ["O", 0.7138, 0.3091, 0.8028], ["Nb", 0.7485, 0.4143, 0.2833], ["O", 0.7068, 0.6101, 0.9183], ["O", 0.2211, 0.6682, 0.0761], ["O", 0.4694, 0.6868, 0.5025], ["O", 0.3836, 0.36, 0.7107], ["O", 0.3658, 0.4095, 0.4466], ["O", 0.9618, 0.9905, 0.8091], ["Hf", 0.6284, 0.0544, 0.0533], ["O", 0.9524, 0.8809, 0.2571], ["O", 0.8442, 0.7924, 0.8024], ["O", 0.3586, 0.9102, 0.4668], ["O", 0.5457, 0.8257, 0.3184], ["Nb", 0.8856, 0.0393, 0.2802], ["O", 0.021, 0.2382, 0.986], ["Nb", 0.538, 0.373, 0.0965], ["Nb", 0.2199, 0.5504, 0.2135], ["O", 0.2511, 0.6519, 0.3418], ["O", 0.1785, 0.1738, 0.1673], ["Hf", 0.8594, 0.9046, 0.9483], ["O", 0.1773, 0.8292, 0.5994], ["O", 0.3215, 0.9382, 0.2289], ["Hf", 0.1794, 0.1983, 0.351], ["O", 0.0827, 0.7609, 0.8861], ["Hf", 0.2915, 0.7259, 0.4948], ["Hf", 0.0468, 0.8302, 0.7375], ["O", 0.5527, 0.0869, 0.4238], ["O", 0.4033, 0.0118, 0.7021], ["Hf", 0.2427, 0.0183, 0.5882], ["O", 0.8594, 0.1792, 0.6087], ["O", 0.3651, 0.498, 0.1569], ["O", 0.6963, 0.8766, 0.0347], ["O", 0.4792, 0.2085, 0.8436], ["O", 0.4809, 0.4618, 0.9535], ["O", 0.1333, 0.3848, 0.7037], ["Nb", 0.6064, 0.6841, 0.4098], ["O", 0.3876, 0.2662, 0.0506], ["O", 0.6145, 0.5176, 0.3692], ["O", 0.2176, 0.2339, 0.8743], ["Nb", 0.9182, 0.7071, 0.2929], ["Nb", 0.826, 0.6146, 0.8086], ["Hf", 0.6838, 0.6884, 0.0788], ["O", 0.7498, 0.2775, 0.3814], ["O", 0.0917, 0.4581, 0.0537], ["O", 0.2576, 0.572, 0.5914], ["O", 0.8544, 0.5285, 0.3584], ["O", 0.518, 0.0602, 0.1908]]}, "run_times": ["r²SCAN and HSE06 on the channel's crystal in our DFT code (8 atoms): 227 s on 16 vCPUs (AMD EPYC).", "melt, quench and vibrations of the glass with PET-MAD, 6 runs (96 atoms): 1,964 to 2,461 s each on 4 vCPUs (AMD EPYC).", "r²SCAN relaxation of the glass in our DFT code, 6 runs (96 atoms): 124 to 821 s each on 16 vCPUs (AMD EPYC).", "levels of the glass in our DFT code, once with HSE06 and twice with dielectric-dependent PBE0, 6 runs (96 atoms): 454 to 756 s each on 16 vCPUs (AMD EPYC, Intel Xeon).", "melt and quench of the insulator on the channel with PET-MAD, 10 runs (216 atoms): 1,114 to 1,412 s each on 16 vCPUs (AMD EPYC).", "r²SCAN relaxation of the stack in our DFT code, 10 runs (216 atoms): 258 to 770 s each on 16 vCPUs (AMD EPYC, Intel Xeon)."]}